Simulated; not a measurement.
{"formula": "Cs3Ag2PuCl9", "space_group": "P-3m1", "property": "Bader charges", "method": {"name": "r²SCAN+U (U = 1 eV on Pu), with Bader's analysis of the density", "program": "our DFT code", "known_error": "In our tests on over 100 crystals, our DFT code's and VASP's mean charges of an element differed by 0.01 e in the median, and by about 0.3 e at most, in perchlorates, where our DFT code's match a calculation with all the electrons."}, "notes": ["A Bader charge is not an oxidation state: in a salt it's usually smaller, and in an alloy it also counts how the atoms share the space.", "Our own script averages the atoms' charges, and gives any maximum of the density on a bond between two like atoms of a non-metal or metalloid to those atoms.", "Electrons between the atoms, as in an electride, count as an atom's unless the density has a maximum there.", "The values leave out spin–orbit coupling.", "The remaining notes are on the crystal's structure and ground state.", "r²SCAN+U can choose the wrong magnetic order, or give one to a crystal that really has none."], "caution": "The crystal's structure or ground state is in some doubt; see the notes after the results.", "values": {"mean_charges_e": {"Cs": 0.89, "Ag": 0.7, "Pu": 2.16, "Cl": -0.69}, "mean_basin_volumes_Å3": {"Cs": 39.1, "Ag": 18.3, "Pu": 18.8, "Cl": 31.9}}, "structure": {"cell": {"a": 7.554, "c": 9.324}, "sites": [["Cs", "1a", 0, 0, 0], ["Cs", "2d", "1/3", "2/3", 0.304], ["Ag", "2d", "1/3", "2/3", 0.8499], ["Pu", "1b", 0, 0, 0.5], ["Cl", "3e", 0.5, 0, 0], ["Cl", "6i", 0.1668, 0.8332, 0.662]], "relaxed_in": "r²SCAN+U (U = 1 eV on Pu)", "starting_structure": "a calculated one from the Alexandria database"}, "ground_state": {"method": "r²SCAN+U", "program": "our DFT code", "energy_above_hull_meV_per_atom": 9, "magnetic_order": "ferromagnetic", "kind_of_order_is_decided_in_this_method": false}, "notes_on_the_results": {"notes": ["The remaining notes are on the crystal's structure and ground state.", "The ground state's moments on plutonium are the spins alone, without the orbital moments that spin–orbit coupling brings. The real moments on plutonium, and their order, may be quite different, or they may vanish.", "The magnetic order is undecided, since the lowest states are too close to rank with confidence.", "An order of the f orbitals strains the crystal by up to 0.7% and shifts atoms by up to 0.02 Å, which is averaged out in the structure that is given.", "The ground state's Fermi level lies about 0.2 eV below a gap of about 0.7 eV, with 1 hole between them for every 15 atoms.", "The crystal comes out as a metal with its U, which suits insulators: a U favours moments, and an order of charges or orbitals that would open a gap can be missed."]}, "run_times": {"this_property": ["Our DFT code, r²SCAN+U single point with Bader charges (15 atoms, 288 k-points, spin-polarised): 2.5 min on 16 vCPUs (Intel Xeon)."]}}